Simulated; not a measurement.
{"formula": "Na3Th2PuN6", "space_group": "C2/m", "property": "Bader charges", "method": {"name": "r²SCAN, with Bader's analysis of the density", "program": "our DFT code", "known_error": "In our tests on over 100 crystals, our DFT code's and VASP's mean charges of an element differed by 0.01 e in the median, and by about 0.3 e at most, in perchlorates, where our DFT code's match a calculation with all the electrons."}, "notes": ["A Bader charge is not an oxidation state: in a salt it's usually smaller, and in an alloy it also counts how the atoms share the space.", "Our own script averages the atoms' charges, and gives any maximum of the density on a bond between two like atoms of a non-metal or metalloid to those atoms.", "The values leave out spin–orbit coupling.", "The remaining notes are on the crystal's structure and ground state.", "A partly filled 5f shell has several states in r²SCAN, and a calculation can end in one that is up to 0.1 eV per atom above the lowest, with another gap and another ranking of the magnetic orders.", "r²SCAN puts the filled 5f levels of plutonium too high and the empty ones too low, so the real gap may be much wider than r²SCAN's.", "With spin–orbit coupling a gap in r²SCAN is usually too narrow, so it needn't be nearer the real one than the gap without.", "r²SCAN can choose the wrong magnetic order, or give one to a crystal that really has none."], "caution": "The crystal's structure or ground state is in some doubt; see the notes after the results.", "values": {"mean_charges_e": {"Na": 0.84, "Th": 2.37, "Pu": 2.2, "N": -1.58}, "mean_basin_volumes_Å3": {"Na": 9.3, "Th": 19.9, "Pu": 14.5, "N": 18.1}}, "structure": {"cell": {"a": 6.204, "b": 10.814, "c": 6.026, "beta": 109.28}, "sites": [["Na", "2a", 0, 0, 0], ["Na", "4g", 0, 0.3536, 0], ["Th", "4h", 0, 0.1672, 0.5], ["Pu", "2d", 0, 0.5, 0.5], ["N", "4i", 0.2582, 0, 0.6856], ["N", "8j", 0.2086, 0.3519, 0.6886]], "relaxed_in": "r²SCAN", "starting_structure": "a calculated one from the Alexandria database"}, "ground_state": {"method": "r²SCAN", "program": "our DFT code", "energy_above_hull_meV_per_atom": 59, "magnetic_order": "ferromagnetic", "kind_of_order_is_decided_in_this_method": false}, "notes_on_the_results": {"notes": ["The remaining notes are on the crystal's structure and ground state.", "The ground state's moments on plutonium are the spins alone, without the orbital moments that spin–orbit coupling brings. The real moments on plutonium, and their order, may be quite different, or they may vanish.", "The magnetic order is undecided, since the lowest states are too close to rank with confidence.", "The gap depends on the order: in r²SCAN and on the same k-points, another state, with opposed spins and no net moment, has a gap that is 0.16 eV wider."]}, "run_times": {"this_property": ["Our DFT code, r²SCAN single point with Bader charges (12 atoms, 216 k-points, spin-polarised): 13 s on 16 vCPUs (AMD EPYC)."]}}